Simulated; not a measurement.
{"molecule": "Pd(CO)", "what": "The cross section and rate for the ionisation of carbonylpalladium by electrons, with its polarisability, in the gas", "formula": "COPd", "ligands": {"CO": "carbonyl"}, "about": "Each species is calculated as one molecule in vacuum, in its lowest form found. Molecules are chosen to fill series, and some have never been made.", "series": ["The ions of M(CO), in the gas", "The ions of PdL (L neutral), in the gas", "The ions of Pd(CO)ₙ, in the gas"], "method": {"structure": "The lowest form found of the neutral, a singlet, from starts that the learned potential OrbMol-v2 proposed. It was relaxed in ωB97X-D3(BJ), in PySCF.", "cross_section": "The binary-encounter-Bethe (BEB) model of Kim and Rudd (Phys. Rev. A 50, 3954), a formula with no fitted constant, on the binding and kinetic energies of Hartree–Fock orbitals from PySCF 2.15.1. Those are in def2-TZVP. The level with the largest share (100%) of the orbital that ωB97X-D3(BJ)'s ion lacks is moved to ωB97M-V's vertical ionisation energy, as is any that lies above that, and the others keep Hartree–Fock's energies, which are often too deep. The rates depend strongly on those levels, so they're rougher than the peak. It's the total over all the ions that a collision gives, but leaves out excitation followed by autoionisation. Orbitals of like energies are listed together. Atoms beyond Ne have that basis uncontracted, and SBKJC core potentials, after Huo and Kim (Chem. Phys. Lett. 319, 576). Ionisation from those cores is left out.", "on_G₀W₀'s_levels": "The same sum, on ωB97X-D3(BJ)'s orbitals in that basis, with their binding energies from PySCF's G₀W₀ (density-fitted, by analytic continuation), and with no level moved. Each estimates a band of the photoelectron spectrum, without spin–orbit coupling, though beyond about 20 eV a real band often breaks up into satellites. Levels that DFT puts deeper than 40 eV only keep DFT's energies, and are marked so. A level's make-up is Löwdin's, in the free atoms' orbitals.", "dipole_and_polarisability": "ωB97M-V without its VV10 term, in PySCF, with all electrons in x2c-TZVPPall and diffuse functions. The polarisability is the electronic part alone, from the dipole in small static fields."}, "checks_against_measurements": ["On 1 measured peak cross section of a transition metal's compound, BEB on Hartree–Fock's levels is off by 0.30 Å² (2.0%), but that is too few to judge. BEB on G₀W₀'s levels is off by 9.7%.", "The rates, and the cross sections away from the peak, aren't checked.", "On 23 measured first photoelectron bands of transition metals' compounds (mostly closed shells), G₀W₀ is off by a mean of 0.25 eV (2.6%) and at most 0.7 eV, which passes the limit of 5% that was set beforehand. Their deeper levels aren't checked.", "On 16 measured polarisabilities (of hydrides, halides, three metallocenes and OsO4), ωB97M-V is off by a mean of 0.31 Å³ (3.6%), which passes the limit of 6% that was set beforehand, as do its trends. It had no case like this one, so this counts as unchecked."], "vertical_ionisation_energy_eV": {"ωB97M-V": 8.49, "PBE0-D3(BJ)": 8.58, "r²SCAN-D4": 8.74, "B2GP-PLYP-D3(BJ)": 8.77, "CCSD(T)": 8.66}, "Hartree–Fock_orbitals_[binding_eV,kinetic_eV,electrons]": [[9.0, 65.1, 2, "moved to the ionisation energy"], [10.6, 79.0, 8], [17.0, 53.0, 4], [17.4, 54.3, 2], [21.5, 69.6, 2], [40.7, 77.9, 2], [67.2, 69.9, 6], [106.4, 44.4, 2], [309.3, 436.2, 2], [561.6, 794.4, 2]], "BEB_cross_section_Å²": {"10 eV": 0.181, "12 eV": 0.757, "15 eV": 1.82, "20 eV": 3.45, "30 eV": 5.94, "50 eV": 8.1, "70 eV": 8.74, "100 eV": 8.8, "200 eV": 7.47, "500 eV": 4.67, "1000 eV": 2.9}, "its_peak": {"eV": 86, "Å²": 8.85}, "BEB_rate_coefficient_for_Maxwellian_electrons_m³_per_s": {"kT = 2 eV": {"value": 3.6e-16, "with_the_methods'_highest_and_lowest_ionisation_energies": [3.3e-16, 3.6e-16]}, "kT = 3 eV": {"value": 2.4e-15, "with_the_methods'_highest_and_lowest_ionisation_energies": [2.3e-15, 2.4e-15]}, "kT = 5 eV": {"value": 1.4e-14, "with_the_methods'_highest_and_lowest_ionisation_energies": [1.3e-14, 1.4e-14]}, "kT = 10 eV": {"value": 6.3e-14, "with_the_methods'_highest_and_lowest_ionisation_energies": [6.2e-14, 6.3e-14]}}, "on_G₀W₀'s_levels": {"G₀W₀_levels_[binding_eV,kinetic_eV,electrons,make-up]": [[8.3, 63.6, 2, "67% Pd 4d"], [9.0, 80.5, 4, "100% Pd 4d"], [9.6, 76.6, 4, "90% Pd 4d"], [15.7, 54.6, 6, "52% O 2p, 27% C 2p"], [18.9, 68.9, 2, "49% O 2p, 22% C 2s"], [34.8, 79.0, 2, "58% O 2s"], [59.1, 70.5, 6, "100% Pd 4p", "DFT's"], [94.3, 45.2, 2, "98% Pd 4s", "DFT's"], [282.8, 435.4, 2, "99% C 1s", "DFT's"], [524.9, 793.7, 2, "100% O 1s", "DFT's"]], "BEB_cross_section_Å²": {"10 eV": 0.439, "12 eV": 1.38, "15 eV": 2.65, "20 eV": 4.68, "30 eV": 7.46, "50 eV": 9.75, "70 eV": 10.4, "100 eV": 10.3, "200 eV": 8.63, "500 eV": 5.33, "1000 eV": 3.3}, "its_peak": {"eV": 82, "Å²": 10.4}, "BEB_rate_coefficient_for_Maxwellian_electrons_m³_per_s": {"kT = 2 eV": 6.2e-16, "kT = 3 eV": 3.8e-15, "kT = 5 eV": 1.9e-14, "kT = 10 eV": 8.2e-14}, "agreement": "Its first level, at 8.34 eV, is 2% below ωB97M-V's vertical ionisation energy without its spin–orbit shift. Its peak is 18% above that on Hartree–Fock's levels, and its rate at kT = 3 eV is 56% above theirs."}, "in_ωB97M-V": {"dipole_moment_D": 2.46, "mean_polarisability_Å³": 6.41}, "atoms_in_ωB97X-D3(BJ)_Å": "Pd 0.000 0.000 0.000; C -1.831 0.006 -0.335; O -2.951 0.010 -0.540", "run_times": ["ωB97X-D3(BJ) relaxations of a neutral species, with its vibrations, and its single points in four functionals and with spin–orbit coupling, and its ions at that structure, its Hartree–Fock orbitals and its dipole in small fields, in PySCF (3 atoms): 195 s on 4 vCPUs (AMD EPYC).", "ωB97X-D3(BJ) single points of a neutral and its cation, with the neutral's Hartree–Fock orbitals and G0W0 levels, in PySCF (3 atoms): 16 s on 4 vCPUs (AMD EPYC)."]}